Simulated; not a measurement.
{"formula": "LaCr4N4", "space_group": "I4/m", "property": "Bader charges", "method": {"name": "r²SCAN, with Bader's analysis of the density", "program": "our DFT code", "known_error": "In our tests on over 100 crystals, our DFT code's and VASP's mean charges of an element differed by 0.01 e in the median, and by about 0.3 e at most, in perchlorates, where our DFT code's match a calculation with all the electrons."}, "notes": ["A Bader charge is not an oxidation state: in a salt it's usually smaller, and in an alloy it also counts how the atoms share the space.", "Our own script averages the atoms' charges, and gives any maximum of the density on a bond between two like atoms of a non-metal or metalloid to those atoms.", "Electrons between the atoms, as in an electride, count as an atom's unless the density has a maximum there.", "The remaining notes are on the crystal's structure and ground state.", "r²SCAN can give a metal moments that are too large, or that the real one lacks, and can choose the wrong order.", "r²SCAN puts the magnetic metals Cr, Fe and Co too low in energy beside many of their compounds, so this crystal's energy above the hull may be too high."], "values": {"mean_charges_e": {"La": 1.74, "Cr": 1.16, "N": -1.59}, "mean_basin_volumes_Å3": {"La": 16.7, "Cr": 10.1, "N": 10.9}}, "structure": {"cell": {"a": 8.032, "c": 3.122}, "sites": [["La", "2a", 0, 0, 0], ["Cr", "8h", 0.1637, 0.384, 0], ["N", "8h", 0.2636, 0.6094, 0]], "relaxed_in": "r²SCAN", "starting_structure": "a calculated one, made by putting other elements into a structure from the Materials Project or the Crystallography Open Database and relaxing it with the learned potential PET-OMat"}, "ground_state": {"method": "r²SCAN", "program": "our DFT code", "energy_above_hull_meV_per_atom": 76, "magnetic_order": "antiferromagnetic"}, "run_times": {"this_property": ["Our DFT code, r²SCAN single point with Bader charges (9 atoms, 1,029 k-points, spin-polarised): 49 s on 16 vCPUs (AMD EPYC)."]}}